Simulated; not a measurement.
{"formula": "La8In3", "space_group": "C2/m", "property": "magnetic moments under pressure", "method": {"name": "r²SCAN, from cells of slightly less and more volume with the shape and atoms relaxed, at 0 K", "program": "dft", "known_error": "In our tests of r²SCAN on three strongly magnetic metals, the net moment's fall with pressure was within 12% of the measured one in two of them, but three times too small in YFe₂, and in 29 crystals whose d ln m/d ln V was 1 or more, another meta-GGA found no magnetic order in half, and typically differed by a factor of two in the rest."}, "caution": "The crystal's structure or ground state is in some doubt; see the notes after the results.", "structure": {"cell": {"a": 11.587, "b": 4.82, "c": 13.151, "beta": 102.82}, "sites": [["La", "4i", 0.1925, 0, 0.2712], ["La", "4i", 0.2808, 0, 0.9184], ["La", "4i", 0.3747, 0, 0.5427], ["La", "4i", 0.4518, 0, 0.1844], ["In", "2a", 0, 0, 0], ["In", "4i", 0.0979, 0, 0.6423]], "relaxed_in": "r²SCAN", "starting_structure": "a calculated one from the Alexandria database"}, "values": {"log_moment_slope_with_log_volume": 10.1, "hydrostatic_bulk_modulus_GPa": 34.0}, "ground_state": {"method": "r²SCAN", "program": "dft", "energy_above_hull_meV_per_atom": 33, "magnetic_order": "antiferromagnetic"}, "notes_on_the_results": {"notes": ["With 2% less and more volume (steps of 0.02 in ln V), and the shape and atoms relaxed, in the same magnetic order, the pressure changes by +0.70 and −0.66 GPa, which is a bulk modulus of 34.0 GPa. Each 1% of volume changes a by 0.41%, b by 0.10% and c by 0.47%, and the angles too.", "The integral of the spin density's size, which is 0.20 μB per atom, changes by −19.91% when squeezed and by +20.51% when stretched, so d ln m/d ln V is 10.11.", "The remaining notes are on the crystal's structure and ground state.", "DFT often gives a metal weak moments that the real one lacks, so this one's may not be real."]}, "run_times": {"this_property": ["r²SCAN relaxation in a fixed cell, 9 runs (11 atoms, 288 k-points, spin-polarised): from 2.8 min (3 steps) to 16 min (6 steps) on 16 vCPUs, summing to 83 min."]}}